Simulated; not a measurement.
{"material": "amorphous Ti₀.₈Be₀.₂O₁.₁N₀.₄₇ on GaN", "family": "amorphous insulators on GaN and silicon carbide", "design": {"channel": "GaN", "host": "Ti", "guest": "Be", "share": 0.2, "nitrogen": 0.3}, "what": "one periodic stack of amorphous Ti₀.₈Be₀.₂O₁.₁N₀.₄₇ and GaN(0001), with two interfaces", "formula": "Be9Ga120Ti37H18N144O56", "method": "Quenched from the melt with the learned potential PET-MAD, and partly relaxed in r²SCAN with the channel's inner planes held. The barriers use this stack's line-up, HSE06 edges for the channel, and dielectric-dependent PBE0 edges for the vibrating glass. The channel is two mirrored halves, whose backs are capped with hydrogen and face each other across a gap.", "check_against_measurements": {"summary": "Barriers for holes were compared with 18 photoemission values from three groups, mostly of simple oxides on GaN. A change of insulator within one group's values was 0.63 eV off, against 1.03 eV for predicting no change, but among the metal oxides alone it was hardly better than predicting no change. Barriers for electrons failed the same check (1.6 eV off, no better than no change), and oxynitrides, the interface's own dipole and the other properties are unchecked.", "properties": {"barrier for holes": {"bar": "missed, with an error in a change of 0.63 eV, where 0.5 was allowed and predicting no change gives 1.03", "least_change_taken_as_resolved": "0.65 eV"}}, "failed": {"barrier for electrons": "an error in a change of 1.63 eV, against a bar of 0.50 and 1.60 for predicting no change"}}, "known_limit": "Against 12 measured cases on GaN and SiC, ten of this method's conduction edges were within about 0.8 eV, as often high as low. MgO's was about 3 eV too low, and that of an oxide of Al and Ti 1.5 eV too high. So a change in the barrier for electrons between insulators was no better than predicting none.", "caveats": ["By our own rule, a cell is partly crystallised if its cations' strongest Bragg peak is over half a perfect crystal's. Glassy ones have 0.15 to 0.4 of it, and some lie between.", "The hybrid's gaps of these glasses can miss those of real films by about 2 eV either way. Silica's is 9.9 eV against a measured 8.9 (Afanas'ev and Stesmans, 2000), and MgO's barriers on GaN are 2.3 eV for holes and 0.1 for electrons, against a measured 1.2 and 2.8 (Supardan and colleagues, 2019)."], "against_photoemission": "This very pair wasn't compared. In the check's TiO₂ on GaN, the insulator's conduction edge over the channel's valence edge is 0.53 eV above one group's measured value, and the barrier for holes is 0.34 eV above one group's measured value. Nitrogen moves the valence edge, and this design may miss by another amount.", "quench_ps": 13.8, "partly_crystallised": false, "strongest_bragg_peak_of_the_cations": 0.243, "barriers_ev": {"electrons": -0.188, "holes": 0.269}, "r2scan_gap_at_one_k_point_ev": 1.689, "largest_force_left_ev_angstrom": 0.09, "structure_from_learned_potential": {"lattice_angstrom": [[9.567, 5.524, 0.0], [-9.567, 5.524, 0.0], [0.0, 0.0, 45.302]], "sites_fractional": [["Ga", 0.9979, 0.491, 0.6221], ["Ga", 0.1693, 0.8339, 0.6187], ["Ga", 0.0043, 0.9986, 0.6201], ["Ga", 0.1687, 0.335, 0.6165], ["Ga", 0.3393, 0.6701, 0.6224], ["Ga", 0.3365, 0.167, 0.6201], ["Ga", 0.5037, 0.5013, 0.6241], ["Ga", 0.6671, 0.8304, 0.6179], ["Ga", 0.503, 0.0031, 0.6161], ["Ga", 0.6669, 0.3317, 0.6183], ["Ga", 0.8413, 0.669, 0.6195], ["Ga", 0.8347, 0.1646, 0.6151], ["N", 0.167, 0.6606, 0.6076], ["N", 0.3345, 0.0021, 0.6039], ["N", 0.1693, 0.1663, 0.6053], ["N", 0.34, 0.5054, 0.6064], ["N", 0.5012, 0.8331, 0.6048], ["N", 0.5026, 0.3376, 0.6058], ["N", 0.6692, 0.6628, 0.6066], ["N", 0.8355, 0.9961, 0.6045], ["N", 0.669, 0.1673, 0.6031], ["N", 0.8366, 0.4989, 0.6062], ["N", 0.0043, 0.8345, 0.6039], ["N", 0.0018, 0.3323, 0.6035], ["Ga", 0.1668, 0.6651, 0.5633], ["Ga", 0.3328, 0.0006, 0.5615], ["Ga", 0.1669, 0.1658, 0.5621], ["Ga", 0.3358, 0.5021, 0.5628], ["Ga", 0.4995, 0.8325, 0.5618], ["Ga", 0.5, 0.3345, 0.5627], ["Ga", 0.6665, 0.6647, 0.5628], ["Ga", 0.834, 0.9989, 0.5616], ["Ga", 0.6666, 0.167, 0.5607], ["Ga", 0.8344, 0.5, 0.5627], ["Ga", 0.0006, 0.8337, 0.5617], ["Ga", 0.0006, 0.3343, 0.5611], ["N", 0.0, 0.5, 0.5479], ["N", 0.1667, 0.8333, 0.5479], ["N", 0.0, 0.0, 0.5479], ["N", 0.1667, 0.3333, 0.5479], ["N", 0.3333, 0.6667, 0.5479], ["N", 0.3333, 0.1667, 0.5479], ["N", 0.5, 0.5, 0.5479], ["N", 0.6667, 0.8333, 0.5479], ["N", 0.5, 0.0, 0.5479], ["N", 0.6667, 0.3333, 0.5479], ["N", 0.8333, 0.6667, 0.5479], ["N", 0.8333, 0.1667, 0.5479], ["Ga", 0.0, 0.5, 0.5047], ["Ga", 0.1667, 0.8333, 0.5047], ["Ga", 0.0, 0.0, 0.5047], ["Ga", 0.1667, 0.3333, 0.5047], ["Ga", 0.3333, 0.6667, 0.5047], ["Ga", 0.3333, 0.1667, 0.5047], ["Ga", 0.5, 0.5, 0.5047], ["Ga", 0.6667, 0.8333, 0.5047], ["Ga", 0.5, 0.0, 0.5047], ["Ga", 0.6667, 0.3333, 0.5047], ["Ga", 0.8333, 0.6667, 0.5047], ["Ga", 0.8333, 0.1667, 0.5047], ["N", 0.1667, 0.6667, 0.4906], ["N", 0.3333, 1.0, 0.4906], ["N", 0.1667, 0.1667, 0.4906], ["N", 0.3333, 0.5, 0.4906], ["N", 0.5, 0.8333, 0.4906], ["N", 0.5, 0.3333, 0.4906], ["N", 0.6667, 0.6667, 0.4906], ["N", 0.8333, 1.0, 0.4906], ["N", 0.6667, 0.1667, 0.4906], ["N", 0.8333, 0.5, 0.4906], ["N", 0.0, 0.8333, 0.4906], ["N", 1.0, 0.3333, 0.4906], ["Ga", 0.1667, 0.6667, 0.4474], ["Ga", 0.3333, 1.0, 0.4474], ["Ga", 0.1667, 0.1667, 0.4474], ["Ga", 0.3333, 0.5, 0.4474], ["Ga", 0.5, 0.8333, 0.4474], ["Ga", 0.5, 0.3333, 0.4474], ["Ga", 0.6667, 0.6667, 0.4474], ["Ga", 0.8333, 1.0, 0.4474], ["Ga", 0.6667, 0.1667, 0.4474], ["Ga", 0.8333, 0.5, 0.4474], ["Ga", 0.0, 0.8333, 0.4474], ["Ga", 1.0, 0.3333, 0.4474], ["N", 0.0, 0.5, 0.4332], ["N", 0.1667, 0.8333, 0.4332], ["N", 0.0, 0.0, 0.4332], ["N", 0.1667, 0.3333, 0.4332], ["N", 0.3333, 0.6667, 0.4332], ["N", 0.3333, 0.1667, 0.4332], ["N", 0.5, 0.5, 0.4332], ["N", 0.6667, 0.8333, 0.4332], ["N", 0.5, 0.0, 0.4332], ["N", 0.6667, 0.3333, 0.4332], ["N", 0.8333, 0.6667, 0.4332], ["N", 0.8333, 0.1667, 0.4332], ["Ga", 0.0, 0.5, 0.39], ["Ga", 0.1667, 0.8333, 0.39], ["Ga", 0.0, 0.0, 0.39], ["Ga", 0.1667, 0.3333, 0.39], ["Ga", 0.3333, 0.6667, 0.39], ["Ga", 0.3333, 0.1667, 0.39], ["Ga", 0.5, 0.5, 0.39], ["Ga", 0.6667, 0.8333, 0.39], ["Ga", 0.5, 0.0, 0.39], ["Ga", 0.6667, 0.3333, 0.39], ["Ga", 0.8333, 0.6667, 0.39], ["Ga", 0.8333, 0.1667, 0.39], ["N", 0.1667, 0.6667, 0.3759], ["N", 0.3333, 1.0, 0.3759], ["N", 0.1667, 0.1667, 0.3759], ["N", 0.3333, 0.5, 0.3759], ["N", 0.5, 0.8333, 0.3759], ["N", 0.5, 0.3333, 0.3759], ["N", 0.6667, 0.6667, 0.3759], ["N", 0.8333, 1.0, 0.3759], ["N", 0.6667, 0.1667, 0.3759], ["N", 0.8333, 0.5, 0.3759], ["N", 0.0, 0.8333, 0.3759], ["N", 1.0, 0.3333, 0.3759], ["H", 0.3333, 1.0, 0.3534], ["H", 0.1667, 0.1667, 0.3534], ["H", 0.3333, 0.5, 0.3534], ["H", 0.5, 0.8333, 0.3534], ["H", 0.6667, 0.6667, 0.3534], ["H", 0.6667, 0.1667, 0.3534], ["H", 0.8333, 0.5, 0.3534], ["H", 0.0, 0.8333, 0.3534], ["H", 1.0, 0.3333, 0.3534], ["Ga", 0.9946, 0.4952, 0.9965], ["Ga", 0.1617, 0.8287, 0.9984], ["Ga", 0.0015, 0.9986, 0.0009], ["Ga", 0.1653, 0.3304, 0.0002], ["Ga", 0.3274, 0.6605, 0.0009], ["Ga", 0.3328, 0.1648, 0.0016], ["Ga", 0.4972, 0.4991, 0.0019], ["Ga", 0.6663, 0.8305, 0.0013], ["Ga", 0.499, 0.9993, 0.9985], ["Ga", 0.6643, 0.3336, 0.0026], ["Ga", 0.8327, 0.6724, 0.998], ["Ga", 0.8326, 0.1657, 0.9997], ["N", 0.1611, 0.6616, 0.0138], ["N", 0.3309, 0.9955, 0.0135], ["N", 0.1663, 0.1651, 0.015], ["N", 0.3285, 0.4961, 0.0151], ["N", 0.4969, 0.8305, 0.0133], ["N", 0.4957, 0.3328, 0.0156], ["N", 0.666, 0.6653, 0.0146], ["N", 0.8344, 0.9992, 0.014], ["N", 0.6659, 0.1654, 0.0148], ["N", 0.8333, 0.5041, 0.0125], ["N", 0.9989, 0.8326, 0.0147], ["N", 0.999, 0.3324, 0.0134], ["Ga", 0.1653, 0.6658, 0.0567], ["Ga", 0.3328, 0.9986, 0.0568], ["Ga", 0.1666, 0.1666, 0.0577], ["Ga", 0.3323, 0.4994, 0.0577], ["Ga", 0.4993, 0.8332, 0.0569], ["Ga", 0.4992, 0.3333, 0.0581], ["Ga", 0.6676, 0.6667, 0.0575], ["Ga", 0.8341, 0.0004, 0.0573], ["Ga", 0.6666, 0.1659, 0.0574], ["Ga", 0.8348, 0.5018, 0.0564], ["Ga", 0.0001, 0.833, 0.0572], ["Ga", 0.0001, 0.334, 0.0567], ["N", 0.0, 0.5, 0.0715], ["N", 0.1667, 0.8333, 0.0715], ["N", 0.0, 0.0, 0.0715], ["N", 0.1667, 0.3333, 0.0715], ["N", 0.3333, 0.6667, 0.0715], ["N", 0.3333, 0.1667, 0.0715], ["N", 0.5, 0.5, 0.0715], ["N", 0.6667, 0.8333, 0.0715], ["N", 0.5, 0.0, 0.0715], ["N", 0.6667, 0.3333, 0.0715], ["N", 0.8333, 0.6667, 0.0715], ["N", 0.8333, 0.1667, 0.0715], ["Ga", 0.0, 0.5, 0.1147], ["Ga", 0.1667, 0.8333, 0.1147], ["Ga", 0.0, 0.0, 0.1147], ["Ga", 0.1667, 0.3333, 0.1147], ["Ga", 0.3333, 0.6667, 0.1147], ["Ga", 0.3333, 0.1667, 0.1147], ["Ga", 0.5, 0.5, 0.1147], ["Ga", 0.6667, 0.8333, 0.1147], ["Ga", 0.5, 0.0, 0.1147], ["Ga", 0.6667, 0.3333, 0.1147], ["Ga", 0.8333, 0.6667, 0.1147], ["Ga", 0.8333, 0.1667, 0.1147], ["N", 0.1667, 0.6667, 0.1288], ["N", 0.3333, 1.0, 0.1288], ["N", 0.1667, 0.1667, 0.1288], ["N", 0.3333, 0.5, 0.1288], ["N", 0.5, 0.8333, 0.1288], ["N", 0.5, 0.3333, 0.1288], ["N", 0.6667, 0.6667, 0.1288], ["N", 0.8333, 1.0, 0.1288], ["N", 0.6667, 0.1667, 0.1288], ["N", 0.8333, 0.5, 0.1288], ["N", 0.0, 0.8333, 0.1288], ["N", 1.0, 0.3333, 0.1288], ["Ga", 0.1667, 0.6667, 0.172], ["Ga", 0.3333, 1.0, 0.172], ["Ga", 0.1667, 0.1667, 0.172], ["Ga", 0.3333, 0.5, 0.172], ["Ga", 0.5, 0.8333, 0.172], ["Ga", 0.5, 0.3333, 0.172], ["Ga", 0.6667, 0.6667, 0.172], ["Ga", 0.8333, 1.0, 0.172], ["Ga", 0.6667, 0.1667, 0.172], ["Ga", 0.8333, 0.5, 0.172], ["Ga", 0.0, 0.8333, 0.172], ["Ga", 1.0, 0.3333, 0.172], ["N", 0.0, 0.5, 0.1861], ["N", 0.1667, 0.8333, 0.1861], ["N", 0.0, 0.0, 0.1861], ["N", 0.1667, 0.3333, 0.1861], ["N", 0.3333, 0.6667, 0.1861], ["N", 0.3333, 0.1667, 0.1861], ["N", 0.5, 0.5, 0.1861], ["N", 0.6667, 0.8333, 0.1861], ["N", 0.5, 0.0, 0.1861], ["N", 0.6667, 0.3333, 0.1861], ["N", 0.8333, 0.6667, 0.1861], ["N", 0.8333, 0.1667, 0.1861], ["Ga", 0.0, 0.5, 0.2293], ["Ga", 0.1667, 0.8333, 0.2293], ["Ga", 0.0, 0.0, 0.2293], ["Ga", 0.1667, 0.3333, 0.2293], ["Ga", 0.3333, 0.6667, 0.2293], ["Ga", 0.3333, 0.1667, 0.2293], ["Ga", 0.5, 0.5, 0.2293], ["Ga", 0.6667, 0.8333, 0.2293], ["Ga", 0.5, 0.0, 0.2293], ["Ga", 0.6667, 0.3333, 0.2293], ["Ga", 0.8333, 0.6667, 0.2293], ["Ga", 0.8333, 0.1667, 0.2293], ["N", 0.1667, 0.6667, 0.2434], ["N", 0.3333, 1.0, 0.2434], ["N", 0.1667, 0.1667, 0.2434], ["N", 0.3333, 0.5, 0.2434], ["N", 0.5, 0.8333, 0.2434], ["N", 0.5, 0.3333, 0.2434], ["N", 0.6667, 0.6667, 0.2434], ["N", 0.8333, 1.0, 0.2434], ["N", 0.6667, 0.1667, 0.2434], ["N", 0.8333, 0.5, 0.2434], ["N", 0.0, 0.8333, 0.2434], ["N", 1.0, 0.3333, 0.2434], ["H", 0.3333, 1.0, 0.266], ["H", 0.1667, 0.1667, 0.266], ["H", 0.3333, 0.5, 0.266], ["H", 0.5, 0.8333, 0.266], ["H", 0.6667, 0.6667, 0.266], ["H", 0.6667, 0.1667, 0.266], ["H", 0.8333, 0.5, 0.266], ["H", 0.0, 0.8333, 0.266], ["H", 1.0, 0.3333, 0.266], ["Ti", 0.7487, 0.8376, 0.7297], ["N", 0.2594, 0.1272, 0.8195], ["Ti", 0.948, 0.1971, 0.8105], ["O", 0.2719, 0.5071, 0.8132], ["Ti", 0.9277, 0.4316, 0.7751], ["N", 0.7253, 0.9349, 0.9065], ["O", 0.4881, 0.0124, 0.6568], ["Be", 0.6503, 0.2972, 0.7855], ["O", 0.0034, 0.2806, 0.9049], ["O", 0.6213, 0.439, 0.8728], ["O", 0.1687, 0.3459, 0.6576], ["O", 0.1695, 0.486, 0.8703], ["Ti", 0.4172, 0.5883, 0.9348], ["Ti", 0.5148, 0.1792, 0.9423], ["Ti", 0.6631, 0.5595, 0.7895], ["Ti", 0.4014, 0.6926, 0.8298], ["Ti", 0.308, 0.3528, 0.8144], ["O", 0.7615, 0.915, 0.7662], ["Ti", 0.1805, 0.1596, 0.9415], ["O", 0.4389, 0.1975, 0.904], ["O", 0.7737, 0.0429, 0.8255], ["O", 0.5378, 0.4749, 0.7543], ["Ti", 0.8225, 0.4044, 0.8335], ["N", 0.9856, 0.9816, 0.662], ["O", 0.842, 0.7336, 0.9589], ["O", 0.1583, 0.1258, 0.8985], ["O", 0.2022, 0.5375, 0.7266], ["Ti", 0.0983, 0.6013, 0.8671], ["O", 0.1433, 0.6876, 0.9016], ["N", 0.9766, 0.4066, 0.8171], ["O", 0.0419, 0.0027, 0.9596], ["O", 0.7392, 0.2411, 0.8615], ["Ti", 0.7102, 0.8703, 0.8032], ["O", 0.4313, 0.7567, 0.9151], ["Ti", 0.1448, 0.3196, 0.8799], ["O", 0.6116, 0.0405, 0.7535], ["N", 0.5003, 0.6485, 0.8563], ["N", 0.5149, 0.8014, 0.7975], ["Ti", 0.7469, 0.3986, 0.7211], ["O", 0.6688, 0.2954, 0.6583], ["Be", 0.5219, 0.6953, 0.6754], ["N", 0.601, 0.6554, 0.909], ["O", 0.4105, 0.9866, 0.8071], ["Ti", 0.8879, 0.3074, 0.9321], ["O", 0.0362, 0.281, 0.7061], ["O", 0.3338, 0.1608, 0.9591], ["N", 0.9605, 0.2768, 0.7647], ["O", 0.6228, 0.3272, 0.9635], ["O", 0.9964, 0.0758, 0.7946], ["O", 0.6647, 0.8292, 0.6594], ["Ti", 0.826, 0.9974, 0.6727], ["Ti", 0.0169, 0.838, 0.6789], ["O", 0.1268, 0.5875, 0.7791], ["Ti", 0.1468, 0.6564, 0.9417], ["O", 0.6921, 0.2438, 0.9164], ["O", 0.2632, 0.0735, 0.7492], ["N", 0.4733, 0.1441, 0.8501], ["Be", 0.8065, 0.2872, 0.6692], ["Ti", 0.7678, 0.8008, 0.9265], ["N", 0.5334, 0.2985, 0.7155], ["O", 0.335, 0.444, 0.9071], ["N", 0.485, 0.8921, 0.856], ["N", 0.7787, 0.2647, 0.705], ["Ti", 0.1518, 0.3546, 0.736], ["Be", 0.0006, 0.8326, 0.9461], ["Ti", 0.6233, 0.091, 0.8382], ["O", 0.3846, 0.0021, 0.7057], ["O", 0.5799, 0.7017, 0.7112], ["Ti", 0.602, 0.2736, 0.883], ["O", 0.4858, 0.5306, 0.9627], ["Ti", 0.1491, 0.6549, 0.7415], ["N", 0.1848, 0.8479, 0.6602], ["Be", 0.0874, 0.9553, 0.8932], ["Be", 0.0484, 0.3506, 0.6748], ["O", 0.4873, 0.4548, 0.8106], ["Ti", 0.5571, 0.8005, 0.8874], ["Ti", 0.3426, 0.8663, 0.6766], ["O", 0.3293, 0.3335, 0.8589], ["O", 0.7241, 0.7201, 0.8124], ["Ti", 0.7925, 0.1629, 0.7361], ["N", 0.4799, 0.5125, 0.6675], ["N", 0.3632, 0.2005, 0.6618], ["O", 0.8251, 0.1525, 0.6562], ["O", 0.4895, 0.2363, 0.7825], ["N", 0.7889, 0.0068, 0.7121], ["N", 0.8263, 0.1583, 0.9577], ["N", 0.223, 0.7086, 0.8349], ["Ti", 0.6705, 0.9988, 0.9412], ["O", 0.9125, 0.5357, 0.8621], ["O", 0.9125, 0.8413, 0.7155], ["Ti", 0.5592, 0.5151, 0.7111], ["O", 0.9658, 0.4185, 0.6609], ["O", 0.687, 0.2084, 0.8075], ["O", 0.3129, 0.8371, 0.7513], ["O", 0.0508, 0.8653, 0.7761], ["O", 0.3838, 0.7169, 0.6643], ["O", 0.9584, 0.8532, 0.9116], ["Ti", 0.4969, 0.1768, 0.6815], ["Ti", 0.9497, 0.7459, 0.7464], ["N", 0.3153, 0.3504, 0.7181], ["N", 0.1225, 0.7931, 0.9577], ["Ti", 0.4685, 0.9182, 0.7745], ["O", 0.2939, 0.6283, 0.9599], ["O", 0.1997, 0.949, 0.8705], ["N", 0.7644, 0.4694, 0.7998], ["O", 0.6755, 0.8493, 0.96], ["O", 0.73, 0.5502, 0.7045], ["O", 0.1718, 0.2956, 0.9596], ["Ti", 0.498, 0.5095, 0.8797], ["Be", 0.1462, 0.5404, 0.8106], ["O", 0.2405, 0.2779, 0.7748], ["Ti", 0.3162, 0.3354, 0.6771], ["Ti", 0.4063, 0.2732, 0.7474], ["Ti", 0.1487, 0.0594, 0.7843], ["O", 0.7397, 0.3109, 0.7568], ["O", 0.7699, 0.6877, 0.7576], ["Ti", 0.3263, 0.9008, 0.846], ["Ti", 0.3073, 0.1464, 0.8619], ["Be", 0.2698, 0.9462, 0.7318], ["N", 0.9449, 0.5625, 0.7419], ["Be", 0.4154, 0.1391, 0.8102], ["N", 0.5172, 0.0213, 0.9563], ["N", 0.9872, 0.4757, 0.9536], ["O", 0.8927, 0.6921, 0.6589], ["O", 0.073, 0.2433, 0.8413], ["O", 0.1233, 0.8073, 0.7193]]}, "structure_after_r2scan": {"lattice_angstrom": [[9.567, 5.524, 0.0], [-9.567, 5.524, 0.0], [0.0, 0.0, 45.302]], "sites_fractional": [["Ga", 0.998, 0.4917, 0.6219], ["Ga", 0.1688, 0.8342, 0.6189], ["Ga", 0.0038, 0.9993, 0.6201], ["Ga", 0.1686, 0.3356, 0.6164], ["Ga", 0.339, 0.6707, 0.6223], ["Ga", 0.3362, 0.1678, 0.6201], ["Ga", 0.5035, 0.5024, 0.6241], ["Ga", 0.6669, 0.8314, 0.618], ["Ga", 0.5027, 0.0035, 0.6162], ["Ga", 0.6667, 0.3323, 0.6186], ["Ga", 0.8409, 0.6693, 0.6196], ["Ga", 0.8343, 0.1655, 0.6152], ["N", 0.1671, 0.6614, 0.6076], ["N", 0.3344, 0.0025, 0.604], ["N", 0.1692, 0.1671, 0.6053], ["N", 0.3399, 0.5059, 0.6064], ["N", 0.5011, 0.8339, 0.6049], ["N", 0.5027, 0.3384, 0.6059], ["N", 0.6694, 0.6642, 0.6067], ["N", 0.835, 0.9971, 0.6045], ["N", 0.6686, 0.1679, 0.6032], ["N", 0.8366, 0.4995, 0.6063], ["N", 0.004, 0.835, 0.6041], ["N", 0.0015, 0.3325, 0.6035], ["Ga", 0.1668, 0.6652, 0.5633], ["Ga", 0.3327, 0.0007, 0.5616], ["Ga", 0.1669, 0.1659, 0.5622], ["Ga", 0.3358, 0.5022, 0.5629], ["Ga", 0.4995, 0.8328, 0.5619], ["Ga", 0.5002, 0.3347, 0.5628], ["Ga", 0.6665, 0.6649, 0.5629], ["Ga", 0.8339, 0.999, 0.5616], ["Ga", 0.6665, 0.1671, 0.5609], ["Ga", 0.8343, 0.5001, 0.5627], ["Ga", 0.0006, 0.8338, 0.5618], ["Ga", 0.0006, 0.3342, 0.5612], ["N", 0.0, 0.5, 0.5479], ["N", 0.1667, 0.8333, 0.5479], ["N", 0.0, 0.0, 0.5479], ["N", 0.1667, 0.3333, 0.5479], ["N", 0.3333, 0.6667, 0.5479], ["N", 0.3333, 0.1667, 0.5479], ["N", 0.5, 0.5, 0.5479], ["N", 0.6667, 0.8333, 0.5479], ["N", 0.5, 0.0, 0.5479], ["N", 0.6667, 0.3333, 0.5479], ["N", 0.8333, 0.6667, 0.5479], ["N", 0.8333, 0.1667, 0.5479], ["Ga", 0.0, 0.5, 0.5047], ["Ga", 0.1667, 0.8333, 0.5047], ["Ga", 0.0, 0.0, 0.5047], ["Ga", 0.1667, 0.3333, 0.5047], ["Ga", 0.3333, 0.6667, 0.5047], ["Ga", 0.3333, 0.1667, 0.5047], ["Ga", 0.5, 0.5, 0.5047], ["Ga", 0.6667, 0.8333, 0.5047], ["Ga", 0.5, 0.0, 0.5047], ["Ga", 0.6667, 0.3333, 0.5047], ["Ga", 0.8333, 0.6667, 0.5047], ["Ga", 0.8333, 0.1667, 0.5047], ["N", 0.1667, 0.6667, 0.4906], ["N", 0.3333, 1.0, 0.4906], ["N", 0.1667, 0.1667, 0.4906], ["N", 0.3333, 0.5, 0.4906], ["N", 0.5, 0.8333, 0.4906], ["N", 0.5, 0.3333, 0.4906], ["N", 0.6667, 0.6667, 0.4906], ["N", 0.8333, 1.0, 0.4906], ["N", 0.6667, 0.1667, 0.4906], ["N", 0.8333, 0.5, 0.4906], ["N", 0.0, 0.8333, 0.4906], ["N", 1.0, 0.3333, 0.4906], ["Ga", 0.1667, 0.6667, 0.4474], ["Ga", 0.3333, 1.0, 0.4474], ["Ga", 0.1667, 0.1667, 0.4474], ["Ga", 0.3333, 0.5, 0.4474], ["Ga", 0.5, 0.8333, 0.4474], ["Ga", 0.5, 0.3333, 0.4474], ["Ga", 0.6667, 0.6667, 0.4474], ["Ga", 0.8333, 1.0, 0.4474], ["Ga", 0.6667, 0.1667, 0.4474], ["Ga", 0.8333, 0.5, 0.4474], ["Ga", 0.0, 0.8333, 0.4474], ["Ga", 1.0, 0.3333, 0.4474], ["N", 0.0, 0.5, 0.4332], ["N", 0.1667, 0.8333, 0.4332], ["N", 0.0, 0.0, 0.4332], ["N", 0.1667, 0.3333, 0.4332], ["N", 0.3333, 0.6667, 0.4332], ["N", 0.3333, 0.1667, 0.4332], ["N", 0.5, 0.5, 0.4332], ["N", 0.6667, 0.8333, 0.4332], ["N", 0.5, 0.0, 0.4332], ["N", 0.6667, 0.3333, 0.4332], ["N", 0.8333, 0.6667, 0.4332], ["N", 0.8333, 0.1667, 0.4332], ["Ga", 0.0, 0.5, 0.39], ["Ga", 0.1667, 0.8333, 0.39], ["Ga", 0.0, 0.0, 0.39], ["Ga", 0.1667, 0.3333, 0.39], ["Ga", 0.3333, 0.6667, 0.39], ["Ga", 0.3333, 0.1667, 0.39], ["Ga", 0.5, 0.5, 0.39], ["Ga", 0.6667, 0.8333, 0.39], ["Ga", 0.5, 0.0, 0.39], ["Ga", 0.6667, 0.3333, 0.39], ["Ga", 0.8333, 0.6667, 0.39], ["Ga", 0.8333, 0.1667, 0.39], ["N", 0.1667, 0.6667, 0.3759], ["N", 0.3333, 1.0, 0.3759], ["N", 0.1667, 0.1667, 0.3759], ["N", 0.3333, 0.5, 0.3759], ["N", 0.5, 0.8333, 0.3759], ["N", 0.5, 0.3333, 0.3759], ["N", 0.6667, 0.6667, 0.3759], ["N", 0.8333, 1.0, 0.3759], ["N", 0.6667, 0.1667, 0.3759], ["N", 0.8333, 0.5, 0.3759], ["N", 0.0, 0.8333, 0.3759], ["N", 1.0, 0.3333, 0.3759], ["H", 0.3333, 1.0, 0.3534], ["H", 0.1667, 0.1667, 0.3534], ["H", 0.3333, 0.5, 0.3534], ["H", 0.5, 0.8333, 0.3534], ["H", 0.6667, 0.6667, 0.3534], ["H", 0.6667, 0.1667, 0.3534], ["H", 0.8333, 0.5, 0.3534], ["H", 0.0, 0.8333, 0.3534], ["H", 1.0, 0.3333, 0.3534], ["Ga", 0.9939, 0.4959, 0.9968], ["Ga", 0.1607, 0.8296, 0.9985], ["Ga", 0.002, 1.0, 0.001], ["Ga", 0.1653, 0.3313, 0.0002], ["Ga", 0.327, 0.6618, 0.0007], ["Ga", 0.3328, 0.1661, 0.0018], ["Ga", 0.4971, 0.5008, 0.0017], ["Ga", 0.6663, 0.8321, 0.0013], ["Ga", 0.499, 0.0012, 0.9986], ["Ga", 0.6641, 0.335, 0.0027], ["Ga", 0.8326, 0.6743, 0.9979], ["Ga", 0.8322, 0.1673, 0.9997], ["N", 0.1609, 0.6626, 0.0137], ["N", 0.3305, 0.9966, 0.0135], ["N", 0.1665, 0.1664, 0.0151], ["N", 0.3283, 0.4976, 0.015], ["N", 0.4969, 0.8319, 0.0132], ["N", 0.4956, 0.3345, 0.0156], ["N", 0.6658, 0.6667, 0.0145], ["N", 0.8345, 0.0006, 0.0139], ["N", 0.6658, 0.167, 0.0149], ["N", 0.8331, 0.5057, 0.0126], ["N", 0.9986, 0.8338, 0.0148], ["N", 0.9991, 0.3335, 0.0134], ["Ga", 0.1652, 0.6659, 0.0567], ["Ga", 0.3327, 0.9987, 0.0568], ["Ga", 0.1666, 0.1668, 0.0577], ["Ga", 0.3323, 0.4996, 0.0576], ["Ga", 0.4992, 0.8334, 0.0569], ["Ga", 0.4991, 0.3336, 0.0581], ["Ga", 0.6675, 0.6668, 0.0574], ["Ga", 0.8341, 0.0006, 0.0572], ["Ga", 0.6665, 0.1662, 0.0574], ["Ga", 0.8347, 0.5022, 0.0564], ["Ga", 0.9999, 0.8331, 0.0572], ["Ga", 0.0, 0.334, 0.0567], ["N", 0.0, 0.5, 0.0715], ["N", 0.1667, 0.8333, 0.0715], ["N", 0.0, 0.0, 0.0715], ["N", 0.1667, 0.3333, 0.0715], ["N", 0.3333, 0.6667, 0.0715], ["N", 0.3333, 0.1667, 0.0715], ["N", 0.5, 0.5, 0.0715], ["N", 0.6667, 0.8333, 0.0715], ["N", 0.5, 0.0, 0.0715], ["N", 0.6667, 0.3333, 0.0715], ["N", 0.8333, 0.6667, 0.0715], ["N", 0.8333, 0.1667, 0.0715], ["Ga", 0.0, 0.5, 0.1147], ["Ga", 0.1667, 0.8333, 0.1147], ["Ga", 0.0, 0.0, 0.1147], ["Ga", 0.1667, 0.3333, 0.1147], ["Ga", 0.3333, 0.6667, 0.1147], ["Ga", 0.3333, 0.1667, 0.1147], ["Ga", 0.5, 0.5, 0.1147], ["Ga", 0.6667, 0.8333, 0.1147], ["Ga", 0.5, 0.0, 0.1147], ["Ga", 0.6667, 0.3333, 0.1147], ["Ga", 0.8333, 0.6667, 0.1147], ["Ga", 0.8333, 0.1667, 0.1147], ["N", 0.1667, 0.6667, 0.1288], ["N", 0.3333, 1.0, 0.1288], ["N", 0.1667, 0.1667, 0.1288], ["N", 0.3333, 0.5, 0.1288], ["N", 0.5, 0.8333, 0.1288], ["N", 0.5, 0.3333, 0.1288], ["N", 0.6667, 0.6667, 0.1288], ["N", 0.8333, 1.0, 0.1288], ["N", 0.6667, 0.1667, 0.1288], ["N", 0.8333, 0.5, 0.1288], ["N", 0.0, 0.8333, 0.1288], ["N", 1.0, 0.3333, 0.1288], ["Ga", 0.1667, 0.6667, 0.172], ["Ga", 0.3333, 1.0, 0.172], ["Ga", 0.1667, 0.1667, 0.172], ["Ga", 0.3333, 0.5, 0.172], ["Ga", 0.5, 0.8333, 0.172], ["Ga", 0.5, 0.3333, 0.172], ["Ga", 0.6667, 0.6667, 0.172], ["Ga", 0.8333, 1.0, 0.172], ["Ga", 0.6667, 0.1667, 0.172], ["Ga", 0.8333, 0.5, 0.172], ["Ga", 0.0, 0.8333, 0.172], ["Ga", 1.0, 0.3333, 0.172], ["N", 0.0, 0.5, 0.1861], ["N", 0.1667, 0.8333, 0.1861], ["N", 0.0, 0.0, 0.1861], ["N", 0.1667, 0.3333, 0.1861], ["N", 0.3333, 0.6667, 0.1861], ["N", 0.3333, 0.1667, 0.1861], ["N", 0.5, 0.5, 0.1861], ["N", 0.6667, 0.8333, 0.1861], ["N", 0.5, 0.0, 0.1861], ["N", 0.6667, 0.3333, 0.1861], ["N", 0.8333, 0.6667, 0.1861], ["N", 0.8333, 0.1667, 0.1861], ["Ga", 0.0, 0.5, 0.2293], ["Ga", 0.1667, 0.8333, 0.2293], ["Ga", 0.0, 0.0, 0.2293], ["Ga", 0.1667, 0.3333, 0.2293], ["Ga", 0.3333, 0.6667, 0.2293], ["Ga", 0.3333, 0.1667, 0.2293], ["Ga", 0.5, 0.5, 0.2293], ["Ga", 0.6667, 0.8333, 0.2293], ["Ga", 0.5, 0.0, 0.2293], ["Ga", 0.6667, 0.3333, 0.2293], ["Ga", 0.8333, 0.6667, 0.2293], ["Ga", 0.8333, 0.1667, 0.2293], ["N", 0.1667, 0.6667, 0.2434], ["N", 0.3333, 1.0, 0.2434], ["N", 0.1667, 0.1667, 0.2434], ["N", 0.3333, 0.5, 0.2434], ["N", 0.5, 0.8333, 0.2434], ["N", 0.5, 0.3333, 0.2434], ["N", 0.6667, 0.6667, 0.2434], ["N", 0.8333, 1.0, 0.2434], ["N", 0.6667, 0.1667, 0.2434], ["N", 0.8333, 0.5, 0.2434], ["N", 0.0, 0.8333, 0.2434], ["N", 1.0, 0.3333, 0.2434], ["H", 0.3333, 1.0, 0.266], ["H", 0.1667, 0.1667, 0.266], ["H", 0.3333, 0.5, 0.266], ["H", 0.5, 0.8333, 0.266], ["H", 0.6667, 0.6667, 0.266], ["H", 0.6667, 0.1667, 0.266], ["H", 0.8333, 0.5, 0.266], ["H", 0.0, 0.8333, 0.266], ["H", 1.0, 0.3333, 0.266], ["Ti", 0.7469, 0.8419, 0.7306], ["N", 0.2555, 0.1335, 0.8189], ["Ti", 0.9385, 0.1989, 0.8116], ["O", 0.2665, 0.5099, 0.8132], ["Ti", 0.9242, 0.4345, 0.7748], ["N", 0.7247, 0.9391, 0.9066], ["O", 0.4853, 0.0125, 0.6568], ["Be", 0.6469, 0.2993, 0.7853], ["O", 0.999, 0.2865, 0.9057], ["O", 0.6143, 0.44, 0.8726], ["O", 0.1686, 0.3463, 0.6574], ["O", 0.1672, 0.4886, 0.8701], ["Ti", 0.4176, 0.5932, 0.9345], ["Ti", 0.5147, 0.1823, 0.9424], ["Ti", 0.6614, 0.5633, 0.789], ["Ti", 0.3935, 0.6951, 0.8302], ["Ti", 0.3068, 0.3591, 0.8138], ["O", 0.7591, 0.9191, 0.7669], ["Ti", 0.1818, 0.1625, 0.9417], ["O", 0.4344, 0.1981, 0.9045], ["O", 0.7649, 0.042, 0.826], ["O", 0.5386, 0.4757, 0.7538], ["Ti", 0.8172, 0.4038, 0.8332], ["N", 0.9831, 0.9829, 0.6621], ["O", 0.8405, 0.7382, 0.959], ["O", 0.1554, 0.1307, 0.8985], ["O", 0.2037, 0.5425, 0.7274], ["Ti", 0.092, 0.6, 0.8676], ["O", 0.1393, 0.6891, 0.9018], ["N", 0.9723, 0.4066, 0.8171], ["O", 0.0436, 0.0059, 0.9598], ["O", 0.7307, 0.2405, 0.8614], ["Ti", 0.7026, 0.8707, 0.8036], ["O", 0.4305, 0.7617, 0.9146], ["Ti", 0.1368, 0.3189, 0.8801], ["O", 0.6092, 0.043, 0.7541], ["N", 0.4937, 0.6529, 0.8565], ["N", 0.508, 0.804, 0.7975], ["Ti", 0.7454, 0.4012, 0.7209], ["O", 0.6677, 0.2957, 0.6585], ["Be", 0.5205, 0.6987, 0.6754], ["N", 0.6005, 0.6589, 0.9087], ["O", 0.4063, 0.9898, 0.8077], ["Ti", 0.8829, 0.3111, 0.9325], ["O", 0.0402, 0.2869, 0.706], ["O", 0.335, 0.1644, 0.9597], ["N", 0.9547, 0.2808, 0.7644], ["O", 0.6252, 0.3293, 0.9636], ["O", 0.9951, 0.0863, 0.7949], ["O", 0.6634, 0.8321, 0.6595], ["Ti", 0.8238, 0.9996, 0.673], ["Ti", 0.013, 0.8393, 0.679], ["O", 0.1207, 0.5911, 0.7798], ["Ti", 0.1447, 0.6592, 0.9417], ["O", 0.6876, 0.2448, 0.9162], ["O", 0.2618, 0.0777, 0.7487], ["N", 0.4675, 0.1496, 0.8497], ["Be", 0.8072, 0.2897, 0.6693], ["Ti", 0.7664, 0.8048, 0.9263], ["N", 0.5311, 0.2962, 0.7154], ["O", 0.3353, 0.4491, 0.9072], ["N", 0.4791, 0.8958, 0.856], ["N", 0.7815, 0.2704, 0.7052], ["Ti", 0.1524, 0.3594, 0.7361], ["Be", 0.9978, 0.8355, 0.9461], ["Ti", 0.6146, 0.0923, 0.8379], ["O", 0.3817, 0.0028, 0.7057], ["O", 0.5788, 0.707, 0.7111], ["Ti", 0.5953, 0.2752, 0.883], ["O", 0.483, 0.5337, 0.9627], ["Ti", 0.1464, 0.6574, 0.7421], ["N", 0.1819, 0.8482, 0.6604], ["Be", 0.0842, 0.9613, 0.8929], ["Be", 0.0505, 0.3545, 0.6747], ["O", 0.4856, 0.4594, 0.8102], ["Ti", 0.5556, 0.8066, 0.8869], ["Ti", 0.3404, 0.8676, 0.6768], ["O", 0.3222, 0.3374, 0.8582], ["O", 0.7197, 0.7222, 0.8124], ["Ti", 0.7895, 0.1656, 0.7368], ["N", 0.4793, 0.5166, 0.6674], ["N", 0.3597, 0.2011, 0.6618], ["O", 0.8241, 0.1541, 0.6563], ["O", 0.487, 0.2382, 0.7825], ["N", 0.789, 0.0109, 0.7125], ["N", 0.8246, 0.1612, 0.9577], ["N", 0.2152, 0.7104, 0.8349], ["Ti", 0.668, 0.001, 0.9413], ["O", 0.9057, 0.5303, 0.8628], ["O", 0.9092, 0.8448, 0.7154], ["Ti", 0.5585, 0.5229, 0.7114], ["O", 0.9664, 0.4202, 0.6607], ["O", 0.6877, 0.2145, 0.8075], ["O", 0.3092, 0.8398, 0.7514], ["O", 0.0461, 0.8732, 0.7757], ["O", 0.3826, 0.7193, 0.664], ["O", 0.9576, 0.8581, 0.9116], ["Ti", 0.4938, 0.1777, 0.6813], ["Ti", 0.9486, 0.7516, 0.7463], ["N", 0.3166, 0.3559, 0.7181], ["N", 0.1186, 0.7939, 0.9578], ["Ti", 0.4636, 0.9225, 0.7749], ["O", 0.293, 0.6338, 0.9597], ["O", 0.1942, 0.9536, 0.8699], ["N", 0.7619, 0.4727, 0.7996], ["O", 0.6731, 0.8529, 0.96], ["O", 0.7259, 0.5518, 0.7044], ["O", 0.1714, 0.2974, 0.9596], ["Ti", 0.495, 0.5145, 0.8796], ["Be", 0.1404, 0.5424, 0.811], ["O", 0.2377, 0.2831, 0.7741], ["Ti", 0.3172, 0.3398, 0.6772], ["Ti", 0.4062, 0.2738, 0.7465], ["Ti", 0.1456, 0.0687, 0.7837], ["O", 0.7359, 0.3138, 0.7566], ["O", 0.7669, 0.6929, 0.7572], ["Ti", 0.318, 0.9012, 0.8463], ["Ti", 0.3021, 0.1517, 0.8614], ["Be", 0.2664, 0.9489, 0.7318], ["N", 0.9421, 0.5656, 0.7416], ["Be", 0.4111, 0.1425, 0.81], ["N", 0.5147, 0.0228, 0.9564], ["N", 0.9854, 0.4784, 0.9539], ["O", 0.8892, 0.6936, 0.6591], ["O", 0.0568, 0.2388, 0.8436], ["O", 0.12, 0.811, 0.7198]]}, "definitions": "The barrier for holes is the channel's valence edge less the insulator's, and that for electrons is the insulator's conduction edge less the channel's. By our own rule, the glass's valence edge passes over one filled level for every 20 anions, which in oxides usually puts it 0.2 to 0.7 eV under the highest, and with nitrogen can put it further. Its conduction edge passes over up to as many empty levels that are spread over fewer than ten atoms.", "run_times": ["r²SCAN and HSE06 on the channel's crystal (4 atoms): 11 s on 16 vCPUs (Intel Xeon).", "melt, quench and vibrations of the glass with PET-MAD, 6 runs (113 atoms): 1,085 to 2,674 s each on 4 vCPUs (AMD EPYC, Intel Xeon).", "r²SCAN relaxation of the glass in the DFT code, 6 runs (113 atoms): 223 to 890 s each on 16 vCPUs (AMD EPYC, Intel Xeon).", "levels of the glass in the DFT code, once with HSE06 and twice with dielectric-dependent PBE0, 6 runs (113 atoms): 370 to 786 s each on 16 vCPUs (AMD EPYC, Intel Xeon).", "melt and quench of the insulator on the channel with PET-MAD, 10 runs (294 atoms): 917 to 1,589 s each on 16 vCPUs (AMD EPYC, Intel Xeon).", "r²SCAN relaxation of the stack in the DFT code, 10 runs (384 atoms): 327 to 1,769 s each on 16 vCPUs (Intel Xeon)."]}